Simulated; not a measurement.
{"formula": "C24H22K2O12P4", "space_group": "P-1", "property": "refractive index and optical absorption", "method": {"name": "r²SCAN+rVV10 by independent particles, moved to HSE06's gap, without excitons, local fields, phonons or spin–orbit coupling", "program": "dft", "known_error": "In our tests on 54 crystals with direct gaps over 1.2 eV, it missed the refractive index measured below the gap by 3% on average, while Abbe numbers were about a quarter too high, and absorption near the edge was often only half the measured."}, "notes": ["Local fields, which are strong in a molecule or a molecular ion, would lower the index most along its bonds, and can halve the birefringence, though they hardly changed a carbonate's.", "The onsets share the error of HSE06's gap. In our tests on 150 semiconductors to which it gave 1 to 4 eV, HSE06 missed the measured gap by 0.3 eV on average, and was up to about 1 eV too narrow in ionic ones.", "Coordinates of k are in the reciprocal axes of the conventional cell.", "The remaining notes are on the crystal's structure and ground state.", "The gap in r²SCAN+rVV10 is typically 20 to 30% too narrow, by our tests."], "values": {"refractive_index_at_long_wavelengths": 1.8, "electronic_permittivity": 3.24, "refractive_index_at_589_nm": 1.86, "refractive_index_at_589_nm_by_polarisation": {"at 4° from b": 1.65, "at 19° from a": 1.8, "at 24° from c": 2.11}, "birefringence_at_long_wavelengths": 0.364, "birefringence_at_589_nm": 0.461, "abbe_number": 15, "onset_of_direct_absorption_at_1_per_μm_eV": 3.93, "onset_above_band_gap_eV": 0.01, "onset_of_direct_absorption_at_10_per_μm_eV": 3.96, "direct_absorption_at_589_nm_per_μm": 0, "efficiency_of_an_ideal_solar_cell_0.5_μm_thick_by_direct_absorption_percent": 0.1}, "structure": {"cell": {"a": 5.765, "b": 7.653, "c": 14.987, "alpha": 78.55, "beta": 88.96, "gamma": 86.38}, "sites": [["K", "2i", 0.2286, 0.2968, 0.0004], ["H", "2i", 0.0023, 0.0421, 0.6868], ["H", "2i", 0.0699, 0.9092, 0.1183], ["H", "2i", 0.0961, 0.5081, 0.7635], ["H", "2i", 0.1228, 0.1171, 0.5281], ["H", "2i", 0.2369, 0.5879, 0.6084], ["H", "2i", 0.2192, 0.1736, 0.4026], ["H", "2i", 0.3488, 0.6494, 0.4846], ["H", "2i", 0.3377, 0.2409, 0.2445], ["H", "2i", 0.4313, 0.5778, 0.8812], ["H", "2i", 0.4506, 0.0525, 0.8787], ["H", "2i", 0.4888, 0.7266, 0.3283], ["C", "2i", 0.0029, 0.5254, 0.291], ["C", "2i", 0.0436, 0.5232, 0.4525], ["C", "2i", 0.0771, 0.5194, 0.6202], ["C", "2i", 0.1729, 0.9947, 0.6668], ["C", "2i", 0.2082, 0.6137, 0.2711], ["C", "2i", 0.2489, 0.6125, 0.4315], ["C", "2i", 0.2427, 0.0365, 0.5764], ["C", "2i", 0.33, 0.657, 0.3425], ["C", "2i", 0.3216, 0.8934, 0.7323], ["C", "2i", 0.3905, 0.1245, 0.385], ["C", "2i", 0.458, 0.1647, 0.2945], ["C", "2i", 0.4624, 0.9776, 0.5482], ["P", "2i", 0.2354, 0.8415, 0.8494], ["P", "2i", 0.3101, 0.6696, 0.1556], ["O", "2i", -0.0106, 0.9083, 0.8611], ["O", "2i", 0.1085, 0.7892, 0.0999], ["O", "2i", 0.2599, 0.6347, 0.8836], ["O", "2i", 0.34, 0.5032, 0.1147], ["O", "2i", 0.4194, 0.916, 0.9046], ["O", "2i", 0.4695, 0.2326, 0.8464]], "relaxed_in": "r²SCAN+rVV10", "starting_structure": "a measured one from the Crystallography Open Database"}, "ground_state": {"method": "r²SCAN+rVV10", "program": "dft", "energy_above_hull_meV_per_atom": 110, "magnetic_order": "none"}, "notes_on_the_results": {"notes": ["Every transition is moved up by 0.66 eV, which makes the least direct gap 3.93 eV, as in HSE06. That is also its band gap, to within 0.02 eV.", "The transition across r²SCAN+rVV10's least direct gap, at the zone-boundary point k = (0.5, 0.5, 0.5), is weak: its Kane energy 2|p|²/m is 0.50 eV, as a mean over polarisations. The first transition at that point whose mean Kane energy is 1 eV or more lies 0.13 eV higher. But absorption is strong just above that gap, so the transition across the least direct gap doesn't describe the edge.", "Some polarisation reaches 1 per μm at 3.93 eV, and at 4.61 eV all of them do, a spread of 0.69 eV. The first polarisation lies at 24° from c and the last at 37° from c, 57° apart.", "Up to 11 eV, the mean ε₂, smoothed, has peaks of 5.8 at 4.2 eV, 1.5 at 4.8 eV, 4.5 at 5.7 eV and 2.5 at 6.5 eV."]}, "run_times": {"this_property": ["HSE06 single point with band energies (64 atoms, 8 k-points, bands at 4 k-points): 34 s on 32 vCPUs (AMD EPYC).", "r²SCAN+rVV10 single point with independent-particle optics, 2 runs (64 atoms, 30 k-points): 35 s (1 k-point for the optics, 90 empty bands) and 11 min (156 empty bands) on 16 vCPUs (AMD EPYC).", "Together these used 3.4 vCPU-hours."]}}